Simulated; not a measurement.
{"material": "amorphous Al₃₇Si₃₄B₂₉ oxynitride with 24% N", "nominal_atomic_percent": {"Al": 14.85, "B": 11.64, "N": 14.37, "O": 45.49, "Si": 13.65}, "how_its_cells_were_made": "The learned potential PET-MAD-S 1.6 cooled 6 melts of about 100 atoms (starting temperature 3900 to 4300 K) at 110 to 120 K/ps, with its pressure corrected to DFT's, to 45% of their starting temperature, and then to 300 K in a few ps. VASP, in r²SCAN+rVV10 without spin, then relaxed each glass's atoms and volume at 0 K. Springs kept the hot anions from pairing. So fast a quench leaves more disorder than a real glass has, and the composition may really crystallise or unmix.", "caution": "Some of these results are doubtful; see the notes after them.", "cells": 6, "density": {"method": "The volume that VASP's r²SCAN+rVV10 gave after the learned potential's quench.", "known_error": "It was 4% from the measured density (root mean square) in 45 oxide glasses and dense films.", "g_per_cm3": 2.6}, "thermal_conductivity": {"method": "Calculated by the harmonic theory of Allen and Feldman, in r²SCAN+rVV10 without spin, by our plane-wave PAW DFT code. That relaxed each cell's atoms again at its volume, to 0.003 eV/Å, and found its force constants by perturbation theory, at 500 eV and Γ. They were interpolated to 4×4×4 wavevectors, with the long-ranged forces of the Born charges. A mode's diffusivity sums its couplings to the others by the heat flux, and we gave that sum's delta function a Gaussian's standard deviation of 1.7 to 1.8 meV, which is four spacings of the lower half of the modes. The modes have Bose–Einstein statistics, and the structure is frozen at every temperature. Anharmonicity, the long free paths of sound waves, any electrons' heat and a film's interfaces are left out.", "known_error": "It usually reads low, and it failed its check on films. For about 55 bulk oxide glasses at room temperature, it gave a median 0.8 of the measured value, and 0.65 to 1.1 for eight in ten. About a quarter of those were measured as diffusivities, which we multiplied by our own heat capacities. For 19 oxide and nitride films the median was 0.8 too, but that range was 0.5 to 1.6, and it predicted the changes between one laboratory's films no better than assuming none. In–Zn and In–Ga–Zn oxides read 0.45 to 0.75, and no oxide of Hf or Zr could be checked. Other temperatures are nearly unchecked, and the cold values can be much lower still, as Si₃N₄'s was at 100 K.", "numerical_tests": "In tests on three to fourteen oxide cells each, other k-points, a higher cutoff or HSE06 moved the value at 300 K by under 2%. Twice the atoms moved Al₂O₃'s by 2%, and SiO₂'s by −1 ± 8%. VASP's force constants, with our own sum, agreed within 3% in two cells.", "at_300_k_w_per_m_k": 1.0, "its_standard_error_over_the_cells": 0.04, "by_cell_at_300_k_w_per_m_k": {"1": 0.952, "2": 0.989, "3": 1.1, "4": 0.871, "5": 1.0, "6": 1.1}, "thermal_diffusivity_at_300_k_mm2_per_s": 0.495, "by_temperature_w_per_m_k": {"100 K": 0.431, "150 K": 0.644, "200 K": 0.801, "250 K": 0.916, "300 K": 1.0, "400 K": 1.12, "500 K": 1.19, "600 K": 1.24}}, "minimum_thermal_conductivity": {"method": "Cahill and Pohl's formula, for comparison, with the speeds of sound from Voigt's averages of VASP's r²SCAN+rVV10 elastic constants. For those a learned potential proposed how the ions follow a strain.", "known_error": "For about 75 oxides and nitrides, the value at 300 K was a median 1.0 times the measured one, and 0.7 to 1.6 for eight in ten. Such cells' Young's moduli average about a fifth under the measured ones, so the speeds are probably a tenth low.", "longitudinal_and_transverse_speeds_km_per_s": [7.46, 4.2], "at_300_k_w_per_m_k": 1.3, "at_high_temperature_w_per_m_k": 1.7}, "thermodynamics": {"method": "Our harmonic sums over the same r²SCAN+rVV10 modes of our DFT code, at constant volume.", "known_error": "They weren't checked against measurements. They leave out anharmonicity, expansion, the glass transition and the configurational entropy.", "heat_capacity_j_per_g_k": {"100 K": 0.24, "150 K": 0.404, "200 K": 0.549, "250 K": 0.674, "300 K": 0.779, "400 K": 0.937, "500 K": 1.05, "600 K": 1.12}, "vibrational_entropy_at_300_k_j_per_k_and_mole_of_atoms": 12.3, "zero_point_energy_mev_per_atom": 109.0}, "vibrations": {"method": "Our sums over the same harmonic r²SCAN+rVV10 modes and Allen–Feldman diffusivities of our DFT code, with the cells pooled. A participation ratio is 1 where all atoms share a mode's energy equally.", "known_error": "They weren't checked against measurements. In four cells of various glasses, VASP's wavenumbers agreed within about 5 cm⁻¹ (root mean square). So small a cell describes the lowest band poorly, and overstates a localised mode's participation ratio.", "columns": ["per cent of the modes", "their mean diffusivity in mm²/s", "per cent of the conductivity at 300 K", "their mean participation ratio at Γ", "per cent of the infrared intensity at Γ, by the Born charges of every cell"], "by_wavenumber_per_cm": {"0 to 100": [3.1, 1.055, 11.4, 0.34, 0.2], "100 to 200": [10.5, 0.699, 24.8, 0.43, 0.8], "200 to 300": [12.4, 0.584, 22.6, 0.45, 1.9], "300 to 400": [12.1, 0.491, 16.7, 0.45, 4.7], "400 to 500": [10.2, 0.402, 10.0, 0.43, 5.7], "500 to 600": [8.2, 0.342, 5.7, 0.38, 5.8], "600 to 700": [9.5, 0.261, 4.1, 0.31, 9.0], "700 to 800": [7.2, 0.218, 2.1, 0.28, 8.2], "800 to 900": [5.9, 0.169, 1.0, 0.19, 11.0], "900 to 1000": [5.4, 0.141, 0.6, 0.13, 10.3], "1000 to 1100": [5.7, 0.155, 0.5, 0.14, 11.6], "1100 to 1200": [3.5, 0.152, 0.2, 0.1, 7.5], "1200 to 1300": [2.1, 0.128, 0.1, 0.07, 7.1], "1300 to 1400": [1.8, 0.16, 0.1, 0.06, 5.7], "1400 to 1500": [1.6, 0.141, 0.0, 0.05, 7.0], "1500 to 1600": [0.5, 0.072, 0.0, 0.03, 1.7], "1800 to 1900": [0.2, 0.07, 0.0, 0.02, 1.2], "1900 to 2000": [0.1, 0.019, 0.0, 0.02, 0.6]}}, "dielectric_response": {"method": "Perturbation theory in r²SCAN+rVV10 by our DFT code, on a shifted 2×2×2 mesh, with the ions' part from the harmonic modes at Γ. One soft mode can dominate that part in a cell, so these are medians over every cell.", "known_error": "These weren't themselves checked against measurements. In 356 oxide cells both constants were a median 2% above those of a method in VASP, whose static constant erred by about 25% against measured oxides. That one was 1.6 to 1.8 times too high for five of nine films with much La or Zr, and only 0.4 to 0.6 of the four highest measured constants, those of Nb₂O₅, SrTa₂O₆, LaLuO₃ and a bismuth borate.", "electronic_dielectric_constant": 2.75, "static_dielectric_constant": 6.13, "mean_born_charges_e": {"Al": 2.8, "B": 2.1, "N": -2.05, "O": -1.75, "Si": 3.16}}, "notes_on_the_results": {"caution": ["In these cells, as last relaxed in r²SCAN+rVV10 by our DFT code, boron has only two neighbours within 2 Å at 5 of 69 sites. The learned potential's fast quench often leaves such atoms, which a real glass needn't have. In r²SCAN+rVV10, cells with them typically have a harmonic mode at 1,800 to 2,100 cm⁻¹, which cells without them lack."]}, "run_times": ["r²SCAN+rVV10 relaxation, perturbation theory with a field and Allen–Feldman sums in our DFT code, 6 runs (97 to 102 atoms): 291 to 436 s each on 16 vCPUs (AMD EPYC)."]}